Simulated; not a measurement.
{"formula": "YNi3AuB", "space_group": "P6/mmm", "property": "shifts of the vibrations at Γ with pressure", "method": {"name": "harmonic modes at Γ, from force constants by perturbation theory in r²SCAN, in cells with 2% less and more volume, with the shape and atoms relaxed", "program": "The DFT code, with our own scripts for the modes and their slopes", "known_error": "In our only test on a metal, Sb, the slope was nearly twice the measured one, while in 14 insulators without moments, half of 62 measured slopes, all under 10 cm⁻¹ per GPa, were met within 0.4."}, "notes": ["A Grüneisen parameter is −d ln ν/d ln V, and a slope is that times the frequency over the bulk modulus, both at zero pressure and 0 K.", "In our tests, two codes' Grüneisen parameters differed by up to 0.15 for lines above 170 cm⁻¹, and mostly by up to 0.4 for those from 90 to 150, and none under 90 was compared. For a line near 90 cm⁻¹ that pressure softens fast, they were −5.9 and −4.4.", "In our tests on 20 non-magnetic metals in r²SCAN, 1.5 times the k-points along each axis changed the highest line's Grüneisen parameter by 3% or less in 18, and by 10 and 14% in the other two.", "The k-points can move a metal's low modes far: in our tests a denser mesh raised one by half in one metal, and made a large imaginary one real in another.", "The values leave out spin–orbit coupling."], "caution": "Some of these results are doubtful; see the notes after them.", "values": {"highest_mode_slope_cm-1_per_GPa": 5.1, "highest_mode_gruneisen_parameter": 1.3, "least_gruneisen_parameter_of_modes_from_50_cm-1": 0.3, "modes": [{"frequency_cm-1": 60, "symmetry": "E1u", "allowed_in": "infrared", "gruneisen_parameter": 3.4, "slope_cm-1_per_GPa": 1.3, "kinetic_energy_and_motion": "Ni 37%, Au 34%, Y 27%"}, {"frequency_cm-1": 61, "symmetry": "A2u", "allowed_in": "infrared", "gruneisen_parameter": 1.4, "slope_cm-1_per_GPa": 0.5, "kinetic_energy_and_motion": "Y 82%"}, {"frequency_cm-1": 113, "symmetry": "E2g", "allowed_in": "Raman", "gruneisen_parameter": 1.8, "slope_cm-1_per_GPa": 1.2, "kinetic_energy_and_motion": "Au 91%"}, {"frequency_cm-1": 118, "symmetry": "B1g", "allowed_in": "neither Raman nor infrared", "gruneisen_parameter": 2.6, "slope_cm-1_per_GPa": 1.9, "kinetic_energy_and_motion": "Au 98%"}, {"frequency_cm-1": 142, "symmetry": "E1g", "allowed_in": "Raman", "gruneisen_parameter": 1.3, "slope_cm-1_per_GPa": 1.1, "kinetic_energy_and_motion": "Ni 100%"}, {"frequency_cm-1": 146, "symmetry": "B1u", "allowed_in": "neither Raman nor infrared", "gruneisen_parameter": 0.4, "slope_cm-1_per_GPa": 0.3, "kinetic_energy_and_motion": "Ni 100%"}, {"frequency_cm-1": 150, "symmetry": "E1u", "allowed_in": "infrared", "gruneisen_parameter": 2.2, "slope_cm-1_per_GPa": 2.0, "kinetic_energy_and_motion": "Y 73%, Ni 24%"}, {"frequency_cm-1": 160, "symmetry": "B2g", "allowed_in": "neither Raman nor infrared", "gruneisen_parameter": 0.3, "slope_cm-1_per_GPa": 0.3, "kinetic_energy_and_motion": "Ni 100%"}, {"frequency_cm-1": 167, "symmetry": "E1u", "allowed_in": "infrared", "gruneisen_parameter": 2.4, "slope_cm-1_per_GPa": 2.5, "kinetic_energy_and_motion": "Y 73%, Au 23%"}, {"frequency_cm-1": 174, "symmetry": "A2u", "allowed_in": "infrared", "gruneisen_parameter": 1.46, "slope_cm-1_per_GPa": 1.6, "kinetic_energy_and_motion": "Y 85%"}, {"frequency_cm-1": 197, "symmetry": "E2g", "allowed_in": "Raman", "gruneisen_parameter": 1.53, "slope_cm-1_per_GPa": 1.9, "kinetic_energy_and_motion": "Ni 87%"}, {"frequency_cm-1": 198, "symmetry": "A2u", "allowed_in": "infrared", "gruneisen_parameter": 2.44, "slope_cm-1_per_GPa": 3.0, "kinetic_energy_and_motion": "Ni 51%, Au 32%"}, {"frequency_cm-1": 213, "symmetry": "E1u", "allowed_in": "infrared", "gruneisen_parameter": 1.74, "slope_cm-1_per_GPa": 2.3, "kinetic_energy_and_motion": "Ni 88%"}, {"frequency_cm-1": 218, "symmetry": "E2u", "allowed_in": "neither Raman nor infrared", "gruneisen_parameter": 1.92, "slope_cm-1_per_GPa": 2.6, "kinetic_energy_and_motion": "Ni 100%"}, {"frequency_cm-1": 228, "symmetry": "E1g", "allowed_in": "Raman", "gruneisen_parameter": 2.05, "slope_cm-1_per_GPa": 2.9, "kinetic_energy_and_motion": "Ni 100%"}, {"frequency_cm-1": 244, "symmetry": "A1g", "allowed_in": "Raman", "gruneisen_parameter": 1.53, "slope_cm-1_per_GPa": 2.3, "kinetic_energy_and_motion": "Ni 100%"}, {"frequency_cm-1": 248, "symmetry": "B1g", "allowed_in": "neither Raman nor infrared", "gruneisen_parameter": 2.09, "slope_cm-1_per_GPa": 3.2, "kinetic_energy_and_motion": "Ni 89%"}, {"frequency_cm-1": 303, "symmetry": "B2u", "allowed_in": "neither Raman nor infrared", "gruneisen_parameter": 1.98, "slope_cm-1_per_GPa": 3.7, "kinetic_energy_and_motion": "Ni 100%"}, {"frequency_cm-1": 507, "symmetry": "E1u", "allowed_in": "infrared", "gruneisen_parameter": 1.25, "slope_cm-1_per_GPa": 3.9, "kinetic_energy_and_motion": "B 90%; stretches Ni–B"}, {"frequency_cm-1": 564, "symmetry": "E2g", "allowed_in": "Raman", "gruneisen_parameter": 1.12, "slope_cm-1_per_GPa": 3.9, "kinetic_energy_and_motion": "B 95%; stretches Ni–B"}, {"frequency_cm-1": 624, "symmetry": "B1g", "allowed_in": "neither Raman nor infrared", "gruneisen_parameter": 1.42, "slope_cm-1_per_GPa": 5.5, "kinetic_energy_and_motion": "B 91%; stretches Ni–B"}, {"frequency_cm-1": 645, "symmetry": "A2u", "allowed_in": "infrared", "gruneisen_parameter": 1.3, "slope_cm-1_per_GPa": 5.1, "kinetic_energy_and_motion": "B 94%; stretches Ni–B"}], "bulk_modulus_GPa": 163, "percent_change_of_axes_for_1_percent_of_volume": {"a": 0.34, "c": 0.32}}, "structure": {"cell": {"a": 5.115, "c": 7.138}, "sites": [["Y", "1a", 0, 0, 0], ["Y", "1b", 0, 0, 0.5], ["Ni", "6i", 0.5, 0, 0.3103], ["Au", "2c", "1/3", "2/3", 0], ["B", "2d", "1/3", "2/3", 0.5]], "relaxed_in": "r²SCAN", "starting_structure": "a calculated one, made by putting other elements into a structure from the Materials Project or the Crystallography Open Database and relaxing it with the learned potential PET-OMat"}, "ground_state": {"method": "r²SCAN", "program": "dft", "energy_above_hull_meV_per_atom": 0, "magnetic_order": "none"}, "notes_on_the_results": {"notes": ["If it's really a metal, free electrons largely hide the infrared lines.", "A separate calculation of its harmonic spectrum, by frozen waves, found no imaginary mode at its own wavevectors."]}, "run_times": {"this_property": ["r²SCAN relaxation in a fixed cell, 5 runs (12 atoms, 700 k-points): from 5 s (1 step) to 8 s (3 steps) on 16 vCPUs (AMD EPYC), summing to 35 s.", "r²SCAN DFPT Γ-point phonons with their ground state, 3 runs (12 atoms, 700 k-points): 22 to 24 min each on 16 vCPUs (AMD EPYC), summing to 68 min.", "Together these used 18 vCPU-hours."]}}